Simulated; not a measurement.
{"formula": "LaFeIn5", "space_group": "P4/mmm", "property": "orbital make-up of the electronic states", "method": {"name": "r²SCAN, with Löwdin's projections of the states", "program": "our DFT code", "known_error": "In our tests on 61 crystals, our DFT code and VASP agreed within 0.05 eV on a centre and 1 point on a share nine times in ten, but another choice of orbitals often changes a share by 10 to 60% of itself, and typically moves a centre by 0.1 eV, or by 0.3 for an early metal's d and 0.7 for a metal's p."}, "notes": ["Our DFT code projects the states on free atoms' orbitals, made orthogonal by Löwdin's method, and our own script averages over energy, so counts and shares are approximate.", "A shell's centre is the mean energy of the middle 80% of its filled states, over all its element's atoms, and its marks are the means around their 10% and 90% points. Its count includes its share of the bonds, so a formally empty shell has one too.", "Energies are from the Fermi level, and states are counted down to −12 eV, or −17 for La 5d, In 5s and In 5p. A shell may have gaps between its marks, so its centre is a mean and needn't be a level. Weight in a distant band can pull a mark far out, and the centre too.", "Densities of states are of both spins, and are converged to about 5%, except beside narrow peaks and in dips. Those at the Fermi level are averaged over about 0.1 eV, so beside a steep edge they take in its tail.", "The rest of the states lies in shells that aren't named, such as most elements' outer s, or in no orbital, as between the atoms. Most metals' empty p shells aren't projected on, so their neighbours' counts and shares take in part of that weight.", "The d shell of La is wide enough to take in part of the neighbours' states, so its weight in the filled states and at the Fermi level can be too high.", "The f shell of La is empty in the free atom, so its count is mixed in from other states, and its weight in the filled states and at the Fermi level depends much on the projection.", "These states are calculated without spin–orbit coupling, which would split In 5p.", "The remaining notes are on the crystal's structure and ground state.", "r²SCAN puts the magnetic metals Cr, Fe and Co too low in energy beside many of their compounds, so one that has been made can seem unstable, most of all where that element is among its competing phases.", "r²SCAN can give a metal moments that are too large, or that the real one lacks, and can choose the wrong order."], "structure": {"cell": {"a": 4.702, "c": 7.73}, "sites": [["La", "1a", 0, 0, 0], ["Fe", "1b", 0, 0, 0.5], ["In", "1c", 0.5, 0.5, 0], ["In", "4i", 0, 0.5, 0.3094]], "relaxed_in": "r²SCAN", "starting_structure": "a calculated one from the Alexandria database"}, "values": {"filled_shells": {"La 5d": {"electrons_per_atom": 2.5, "centre_eV": -2.28, "lower_mark_eV": -5.9, "upper_mark_eV": -0.5}, "La 4f": {"electrons_per_atom": 0.1, "centre_eV": -1.27, "lower_mark_eV": -3.9, "upper_mark_eV": -0.2}, "Fe 3d": {"electrons_per_atom": 6.7, "centre_eV": -2.57, "lower_mark_eV": -3.8, "upper_mark_eV": -0.6}, "In 5s": {"electrons_per_atom": 1.1, "centre_eV": -5.44, "lower_mark_eV": -8.1, "upper_mark_eV": -2.1}, "In 5p": {"electrons_per_atom": 1.9, "centre_eV": -2.86, "lower_mark_eV": -6.9, "upper_mark_eV": -0.7}}, "states_at_the_fermi_level_per_eV_per_atom": 0.35, "mean_states_per_eV_per_atom_in_ranges_from_the_fermi_level": {"−1.5 to 0 eV": 0.6, "−0.3 to 0 eV": 0.41, "0 to 0.3 eV": 0.4, "0 to 1.5 eV": 0.56}, "shares_at_the_fermi_level_percent": {"In 5p": 40, "Fe 3d": 29, "La 5d": 15, "In 5s": 9, "La 4f": 4, "the rest": 3}, "states_at_the_fermi_level_per_eV_per_atom_of_its_element": {"La 5d": 0.37, "La 4f": 0.092, "Fe 3d": 0.69, "In 5s": 0.043, "In 5p": 0.2}}, "ground_state": {"method": "r²SCAN", "program": "our DFT code", "energy_above_hull_meV_per_atom": 39, "magnetic_order": "antiferromagnetic"}, "notes_on_the_results": {"notes": ["Within 1.5 eV of the Fermi level the density of states, per eV and atom and averaged over about 0.1 eV, is highest (0.92) at the lower end of that range. Within 1.5 eV of the Fermi level it is lowest (0.33) at +0.05 eV."]}, "run_times": {"this_property": ["Our DFT code, r²SCAN single point with density of states (14 atoms, 6×6×6 k-mesh, 11×11×11 k-mesh for the density of states, spin-polarised): 49 s on 16 vCPUs (AMD EPYC)."]}}